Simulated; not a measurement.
{"formula": "SnB4S7", "space_group": "Pmn2_1", "property": "second-order optical susceptibility", "method": {"name": "r²SCAN perturbation theory to third order, for the electrons at low frequency with the ions held", "program": "The DFT code, with our own scripts for the figures over directions", "known_error": "In our tests on 17 crystals with gaps over 1.5 eV in r²SCAN, a main entry was typically 15% from the one measured with infrared light and at worst 3 times it, in NaNO₂, and small entries were far rougher."}, "notes": ["The response has local fields but no excitons, and keeps r²SCAN's own gap, which is about 2.6 eV on its k-mesh, though a mesh can miss the band edges.", "d is half of χ⁽²⁾, in Voigt's notation with x, y and z along a, b and c. Symmetry, and Kleinman's at low frequency, gives the entries that aren't listed, and all change sign in the inverted crystal.", "A powder's d is Kurtz and Perry's root mean square over orientations, which ignores phase matching. The largest d is a size, without its sign.", "Where a cation has a lone pair, as Pb, Bi and Sn can, r²SCAN can greatly overstate the polar distortion, as it did in PbTiO₃ and Sn₂P₂S₆.", "The values leave out spin–orbit coupling.", "The remaining notes are on the crystal's structure and ground state.", "The gap in r²SCAN is typically 20 to 30% too narrow, by our tests."], "values": {"powder_d_pm_per_V": 9.48, "largest_d_with_pump_and_harmonic_polarised_alike_pm_per_V": 13.3, "light_polarised_for_that_d": "along c", "d_pm_per_V": {"d33": -13.3, "d31": 12.1, "d32": 6.38}, "refractive_indices_for_light_polarised": {"along a": 2.746, "along b": 2.662, "along c": 2.569}, "miller_ratio_pm_per_V": 0.042}, "structure": {"cell": {"a": 13.354, "b": 5.501, "c": 5.324}, "sites": [["Sn", "2a", 0, 0.1231, 0], ["B", "4b", 0.1255, 0.6624, 0.2742], ["B", "4b", 0.2485, 0.1706, 0.2949], ["S", "2a", 0, 0.8109, 0.3895], ["S", "4b", 0.1277, 0.3321, 0.3823], ["S", "4b", 0.128, 0.7092, 0.9178], ["S", "4b", 0.2388, 0.8371, 0.4182]], "relaxed_in": "r²SCAN", "starting_structure": "a calculated one from the Alexandria database"}, "ground_state": {"method": "r²SCAN", "program": "dft", "energy_above_hull_meV_per_atom": 16, "magnetic_order": "none"}, "notes_on_the_results": {"notes": ["Miller's ratio is the powder's d over the cube of the mean linear susceptibility. The run bounds its own numerical error at 0.05 pm/V in an entry of d."]}, "run_times": {"this_property": ["r²SCAN DFPT Raman tensors and χ⁽²⁾ with their ground state (24 atoms, 40 k-points, 50-point k-mesh for the density and further k-points of its own for the field's response): 1.8 min on 16 vCPUs (AMD EPYC)."]}}